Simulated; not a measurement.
{"formula": "KCaIrH6", "space_group": "F-43m", "property": "band gap", "method": {"name": "HSE06, without phonons or spin–orbit coupling, but for the values that name the coupling", "program": "dft", "known_error": "In our tests on nine compounds of Pd, Pt or Ir without moments, none an oxide, fluoride or chloride, HSE06 missed the measured gap by 0.3 eV on average, either way."}, "notes": ["If this gap lies between the filled and the empty d levels of Ir, excitations within that shell can absorb light far below it.", "The change that spin–orbit coupling makes to the gap is from HSE06 made self-consistent with it."], "values": {"band_gap_eV": 4.59, "gap_type": "indirect, but nearly direct", "valence_top_at": "W", "conduction_bottom_at": "X", "least_direct_gap_eV": 4.61, "least_direct_gap_at": "X", "band_gap_with_spin_orbit_eV": 4.25, "gap_type_with_spin_orbit": "indirect", "least_direct_gap_with_spin_orbit_eV": 4.31}, "structure": {"cell": {"a": 7.52}, "sites": [["K", "4a", 0, 0, 0], ["Ca", "4b", 0.5, 0.5, 0.5], ["Ir", "4c", 0.25, 0.25, 0.25], ["H", "24g", 0.0276, 0.25, 0.25]], "relaxed_in": "r²SCAN", "starting_structure": "a calculated one, made by putting other elements into a structure from the Materials Project or the Crystallography Open Database and relaxing it with the learned potential PET-OMat"}, "ground_state": {"method": "r²SCAN", "program": "dft", "energy_above_hull_meV_per_atom": 54, "band_gap_eV": 3.61, "band_gap_with_spin_orbit_eV": 3.28, "magnetic_order": "none"}, "notes_on_the_results": {"notes": ["The remaining notes are on the crystal's structure and ground state.", "The crystal lies 54 meV per atom above another structure of this formula, one from our own calculations in space group P4/nmm."]}, "run_times": {"this_property": ["HSE06 single point (9 atoms, 4×4×4 k-mesh): 6 s on 16 vCPUs (AMD EPYC).", "HSE06+SOC single point (9 atoms, 4×4×4 k-mesh): 24 s on 16 vCPUs (AMD EPYC).", "Together these used 8.0 vCPU-minutes."]}}